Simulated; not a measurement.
{"formula": "CsNaHfO3", "space_group": "Cmcm", "property": "effective masses", "method": {"name": "r²SCAN without spin–orbit coupling or phonons, as the bare bands' conductivity masses, averaged over each edge's carriers at 300 K", "program": "The DFT code and BoltzTraP2 26.3.1", "known_error": "In our tests against HSE06 with spin–orbit coupling, r²SCAN's mean masses were 8% off for the electrons of 12 semiconductors and 13% off for the holes of nine, which were mostly too light."}, "notes": ["A carrier's mass is the harmonic mean over directions.", "The distance to the next band is the least at one k-point, among the states within 0.1 eV of the edge.", "Coordinates of k are in the reciprocal axes of the conventional cell.", "The remaining notes are on the crystal's structure and ground state.", "The gap in r²SCAN is typically 20 to 30% too narrow, by our tests."], "values": {"electron_mass_mₑ": 0.48, "electron_masses_by_direction_mₑ": {"along b": 0.38, "along a": 0.56, "along c": 0.56}, "electron_density_of_states_mass_mₑ": 0.48, "effective_density_of_conduction_states_at_300_K_per_cm3": 8.4e+18, "conduction_bottom_at": "Γ", "distance_to_the_next_conduction_band_eV": 0.68, "hole_mass_mₑ": 2.1, "hole_masses_by_direction_mₑ": {"along c": 0.84, "along b": 6.7, "along a": 12}, "hole_density_of_states_mass_mₑ": 3.7, "effective_density_of_valence_states_at_300_K_per_cm3": 1.8e+20, "valence_top_at": "zone-boundary point k = (0, 1, 0)", "distance_to_the_next_valence_band_eV": 0.05}, "structure": {"cell": {"a": 6.138, "b": 11.51, "c": 5.897}, "sites": [["Cs", "4c", 0, 0.2306, 0.25], ["Na", "4c", 0, 0.9252, 0.25], ["Hf", "4c", 0, 0.5529, 0.25], ["O", "4c", 0, 0.7179, 0.25], ["O", "8e", 0.2821, 0, 0]], "relaxed_in": "r²SCAN", "starting_structure": "a calculated one, made by putting other elements into a structure from the Materials Project or the Crystallography Open Database and relaxing it with the learned potential PET-OMat"}, "ground_state": {"method": "r²SCAN", "program": "dft", "energy_above_hull_meV_per_atom": 34, "magnetic_order": "none"}, "run_times": {"this_property": ["r²SCAN single point with band energies, 2 runs (12 atoms, 48 k-points): 14 s (bands at 27 k-points) and 18 s (bands at 58 k-points) on 4 vCPUs (Intel Xeon).", "r²SCAN single point with band energies, 4 runs (12 atoms, 48 k-points): from 11 s (bands at 254 k-points) to 21 s (bands at 274 k-points) on 16 vCPUs, summing to 60 s.", "BoltzTraP2, band interpolation and Boltzmann transport (12 atoms, 5 bands, 573 irreducible k-points): 17 s on 4 vCPUs (AMD EPYC).", "Together these used 19 vCPU-minutes."]}}